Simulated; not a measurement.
{"formula": "Tl4CaU3O12", "space_group": "Im-3m", "property": "electric field gradients and quadrupole couplings", "method": {"name": "r²SCAN", "program": "dft", "known_error": "In our tests on 74 crystals, 83 quadrupole couplings of various elements lay typically 10% from the measured ones, and within 25% four times in five, though small ones can be far off."}, "notes": ["The gradients are for atoms at rest. Vzz is the tensor's principal value of largest size. A coupling is the size of eQVzz/h, for the isotope's tabulated quadrupole moment Q (Stone, IAEA, INDC(NDS)-0833, 2021). A site's number counts its element's sites in the structure's order. The gradients are calculated with harder PAW data than usual, which can change the gradients at elements other than U by about a tenth.", "Spin–orbit coupling is left out, which can move the gradients at and beside Tl and U. In our tests it moved some heavy elements' by next to nothing, and Bi's in Bi₂Se₃ by over half.", "The remaining notes are on the crystal's structure and ground state.", "Where empty 5f levels set the gap, that in r²SCAN can be far narrower than a hybrid functional's, and we haven't tested it against measurement.", "With spin–orbit coupling a gap in r²SCAN is usually too narrow, so it needn't be nearer the real one than the gap without."], "values": {"sites": {"Tl": {"Vzz_1e21_V_per_m2": 3.06, "asymmetry": 0.0}, "Ca": {"Vzz_1e21_V_per_m2": 0.0}, "U": {"Vzz_1e21_V_per_m2": 29.6, "asymmetry": 0.0, "Vzz_axis": "along ⟨100⟩ (towards a neighbouring O)"}, "O1": {"Vzz_1e21_V_per_m2": 1.88, "asymmetry": 0.0, "isotope": "17O", "quadrupole_coupling_size_MHz": 1.16, "highest_NQR_line_MHz": 0.349}, "O2": {"Vzz_1e21_V_per_m2": 1.16, "asymmetry": 0.0, "isotope": "17O", "quadrupole_coupling_size_MHz": 0.72, "highest_NQR_line_MHz": 0.216}}}, "structure": {"cell": {"a": 8.67}, "sites": [["Tl", "8c", 0.25, 0.25, 0.25], ["Ca", "2a", 0, 0, 0], ["U", "6b", 0, 0.5, 0.5], ["O", "12d", 0.25, 0, 0.5], ["O", "12e", 0.2751, 0, 0]], "relaxed_in": "r²SCAN", "starting_structure": "a calculated one from the Alexandria database"}, "ground_state": {"method": "r²SCAN", "program": "dft", "energy_above_hull_meV_per_atom": 7, "magnetic_order": "none"}, "notes_on_the_results": {"notes": ["Among the atoms of U, Vzz lies along 3 different directions."]}, "run_times": {"this_property": ["r²SCAN single point with electric field gradients (20 atoms, 5×5×5 k-mesh, 800 eV cutoff): 73 s on 4 vCPUs (Intel Xeon)."]}}